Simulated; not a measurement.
{"property": "binding of a point defect to a dislocation", "host": "Ge", "host_structure": "diamond-cubic", "dislocation": "perfect screw dislocation", "burgers_vector": "1/2⟨110⟩, 4.02 Å long", "line": "⟨110⟩", "form": "glide set, reconstructed with a double period, which in r²SCAN lies 0.06 eV/Å above the lowest form found", "defect": "Au in place of Ge", "series": ["Substitutes for Ge, and its vacancy, at the perfect screw dislocation (glide set) in Ge, by defect", "Au in place of Ge at the dislocations of Ge, by dislocation", "Substitutional Au at the perfect screw dislocation (glide set) in diamond-cubic elements, by host"], "definition": "The defect's energy in the perfect crystal less that at its best place found at the core, each over the same cell without it, so that a positive value means attraction. The defect is defined by the atoms added and removed, and may take any shape. The main value has the Fermi level 48% of the way up each method's own gap, which is about as near to the middle as the clean cores stay neutral in HSE06, and on each side the charge that HSE06 makes stable there, among those found. The cores' own bands keep their filling.", "cell": "A periodic cell of 576 atoms, 16.1 Å long along the line, has two straight dislocations of opposite sign. Each lies 20 Å from the nearest other, and the cell was strained to cancel its mean stress, except along the line. They were begun undissociated, and the cell is too small for widely split partials. One dislocation takes the defect.", "method": "Plane-wave PAW DFT in our DFT code, at 0 K, with no vibrations or spin–orbit coupling. Every run has a cutoff of 330 eV (the middle of its fade, and below the program's default for many elements), with our DFT code's larger frozen core for Ge, and Gaussian smearing of 0.01 eV. r²SCAN relaxed the structures, at its own lattice. The values in HSE06 and a dielectric-dependent r²SCAN hybrid (5.6% exact exchange, which is 1/ε∞ in r²SCAN) are single points on those. Each supercell's energy follows our DFT code's search for lower electronic states, magnetic ones included. The reference is a perfect supercell of 576 atoms with the same length along the line. Forces are under 0.02 eV/Å, at the k-point (¼, ¼, ¼). Charged cells have Kumagai and Oba's correction, with r²SCAN's static permittivity (a mean of 17.7), and the two cells are aligned by the potential at the atoms farthest from the cores. A charge counts only where our own test finds its carriers bound to the defect, and not spread through the cell or along a core. A carrier that only a hybrid's own relaxation would trap is missed.", "search": "At the core the learned potential PET-MAD made 63 relaxations, from unlike sites and from random leaps. At each charge of the main search another learned potential relaxed 43 starts. DFT relaxed 14 structures: the lowest of those and some sites picked for their strain or bonding, and at other charges its own lowest and some with a bond opened. The perfect crystal was searched likewise, with 10 in DFT.", "known_errors": "This kind of calculation missed its small check against measurements. In Si, r²SCAN binds neutral O 44% and neutral B 90% more strongly than measured, and neutral Au 53% more weakly, though measurements average over sites. A weaker check of sites, mostly against images of nitride alloys, passed with 9 of 10: in eight cases in GaN, AlN and diamond (four from one experiment) r²SCAN puts the solute on the observed side of the core, as its size alone would, and in GaN it picks the dislocation that gathers more Al, but not the one that gathers more Mg. Binding energies in other hosts, and the charge levels, are unchecked. In 15 repeats, a cell with 1.8 times the atoms changed r²SCAN's binding by 0.025 eV (3%) on average, and by up to 0.08 eV (20%) for a charged dopant in GaAs. In 5, a longer line changed it by 0.016 eV (1%) on average. In 29 random cases, two searches from different seeds, one twice as wide and neither with exchanges of atoms, gave main values within 0.05 eV in 25. For a vacancy and an interstitial in SiC they differed by 0.6 and 0.7 eV (19 and 66%). In 6 cases the energy at some charge differed by over 0.1 eV, so the other charges and the levels are less sure. On 67 bindings in 14 semiconductors, r²SCAN in VASP differed by 0.024 eV (2%) on average, and at most by 0.18 eV (43%), for Cu in InP. That leaves out five in which VASP ended in another spin state, and those in which it gave no value. In 58 tests of r²SCAN, PBEsol and RPBE on small cells, these settings gave forces within 0.5% of those at 600 eV with the default cores.", "doubts": ["Some of these results are doubtful; see the notes after them."], "charge": {"at_the_core": -1, "in_the_perfect_crystal": -1}, "binding_energy_eV": {"r²SCAN": 1.4, "HSE06": 1.53, "dielectric-dependent r²SCAN hybrid": 1.45}, "agreement": "All find attraction. They span 0.13 eV, or 9% of their mean size.", "by_charge": {"+3": {"r²SCAN at the core": "leaves holes in a band", "r²SCAN in the perfect crystal": "leaves holes in a band"}, "+2": {"r²SCAN at the core": "not calculated", "r²SCAN in the perfect crystal": "4 Ge at 2.47–2.48 Å, 1.0 μB, and metastable, as freeing carriers to a band gains 0.11 eV"}, "+1": {"r²SCAN at the core": "4 Ge at 2.48–2.53 Å, 0.0 μB, but not stable while the clean core is neutral, so the core itself may hold these carriers", "r²SCAN in the perfect crystal": "4 Ge at 2.46–2.48 Å, 0.0 μB"}, "0": {"r²SCAN at the core": "4 Ge at 2.48–2.53 Å, 1.0 μB", "r²SCAN in the perfect crystal": "4 Ge at 2.46–2.47 Å, 1.0 μB", "binding_eV": {"r²SCAN": 1.36, "HSE06": 1.51}}, "−1": {"r²SCAN at the core": "4 Ge at 2.46–2.52 Å, 0.0 μB", "r²SCAN in the perfect crystal": "4 Ge at 2.45 Å, 0.0 μB", "binding_eV": {"r²SCAN": 1.4, "HSE06": 1.53}}, "−2": {"r²SCAN at the core": "not calculated", "r²SCAN in the perfect crystal": "4 Ge at 2.43–2.44 Å, 1.0 μB, and metastable, as freeing carriers to a band gains 0.09 eV"}, "−3": {"r²SCAN at the core": "not calculated", "r²SCAN in the perfect crystal": "4 Ge at 2.41 Å, 0.0 μB, and metastable, as freeing carriers to a band gains 0.33 eV"}}, "charge_levels": {"about": "Transitions between the charges that count, in eV above the perfect crystal's valence edge, so with no shallow, hydrogen-like ones. HSE06 has only the charges that r²SCAN makes stable in or near its gap, at the core or in the crystal. The core's are given only within the window in which the clean core stays neutral, as judged by the clean array's bands and by opening a bond to trap two carriers.", "r²SCAN": {"crystal's_gap": 0.34, "in_the_perfect_crystal": {"+1/0": 0.05, "0/−1": 0.14}, "window": [0.05, 0.15], "at_the_core": {"0/−1": 0.1}, "binding_eV_with_the_Fermi_level_at_the_window's_ends": [1.36, 1.4]}, "HSE06": {"crystal's_gap": 0.77, "in_the_perfect_crystal": {"+1/0": 0.11, "0/−1": 0.22, "−1/−2": 0.61, "−2/−3": 0.77}, "window": [0.17, 0.42], "at_the_core": {"0/−1": 0.2}, "binding_eV_with_the_Fermi_level_at_the_window's_ends": [1.51, 1.53]}}, "by_place": {"about": "r²SCAN's binding at each unlike place that it relaxed, with the charge −1 there and in the perfect crystal.", "columns": ["x from the core's middle (Å)", "y", "the clean site's volume (% over the crystal's)", "nearest atoms", "binding (eV)"], "rows": [[-3.0, -0.4, 5.4, "4 Ge at 2.46–2.52 Å", 1.4], [0.7, -2.9, 5.5, "4 Ge at 2.46–2.52 Å", 1.38], [2.8, 2.7, 2.8, "4 Ge at 2.46–2.53 Å", 1.09], [0.6, -0.4, 5.5, "4 Ge at 2.47–2.60 Å", 0.92], [-4.2, 0.5, -3.3, "4 Ge at 2.45–2.48 Å", 0.46], [-9.7, -10.3, 0.3, "4 Ge at 2.45 Å", 0.1, "between the dislocations"]]}, "structures_in_r²SCAN": {"about": "Of the main states. Atoms are given in Å from the guest, with z along the line, and at the core y normal to {111}. The crystal's nearest neighbours are 2.46 Å apart. A Löwdin charge depends on its basis, and suits only a comparison of the two places.", "clean_core": {"period_ang": 8.03, "in_8.03_ang_of_line": {"rings_of_3_4_5_or_7_atoms": {"5": 4, "7": 8}, "atoms_without_their_four_usual_neighbours": {}}, "shortest_and_longest_bonds_ang": {"Ge–Ge": [2.4, 2.64]}, "least_and_greatest_bond_angle_deg": [92, 126]}, "at_the_core": {"ang_from_the_core's_middle": 3.0, "clean_site's_Voronoi_volume_percent_over_the_crystal's": 5.4, "clean_site's_neighbours": {"Ge": 4}, "electron's_potential_energy_at_the_clean_site_over_the_far_atoms'_eV": 0.01, "nearest_atoms": "4 Ge at 2.46–2.52 Å", "ang_off_its_site": 0.02, "host_atoms_that_moved_over_0.3_bonds": 0, "Lowdin_charge_e": 0.67, "moment_added_to_the_cell_muB": 0.0, "charge_correction_eV": 0.04, "atoms": ["Au 0.00 0.00 0.00", "Ge -1.27 0.66 2.01", "Ge -1.23 1.00 -1.92", "Ge 2.10 0.80 -1.14", "Ge 0.22 -2.35 0.90", "Ge 1.32 -3.25 -1.05", "Ge -1.26 3.15 1.70", "Ge 3.77 -0.20 0.39", "Ge -0.09 0.03 -3.84", "Ge -3.47 0.01 -1.81", "Ge -2.11 -3.25 0.63", "Ge 2.21 3.22 -0.72", "Ge 0.13 -2.41 -3.23", "Ge -0.16 -0.07 4.15", "Ge -3.57 -0.06 2.22", "Ge -1.27 3.39 -2.35", "Ge 1.07 3.94 1.42", "Ge 2.16 0.93 -3.70", "Ge -3.34 -2.45 -1.45"]}, "in_the_perfect_crystal": {"nearest_atoms": "4 Ge at 2.45 Å", "ang_off_its_site": 0.02, "host_atoms_that_moved_over_0.3_bonds": 0, "Lowdin_charge_e": 0.72, "moment_added_to_the_cell_muB": 0.0, "charge_correction_eV": 0.05, "atoms": ["Au 0.00 0.00 0.00", "Ge -2.24 -0.98 0.00", "Ge 0.19 2.44 0.00", "Ge 1.07 -0.75 -2.07", "Ge 1.07 -0.75 2.08", "Ge -1.08 3.24 1.97", "Ge -1.08 3.24 -1.97", "Ge -3.41 -0.06 -1.97", "Ge -3.42 -0.06 1.97", "Ge 1.15 -3.22 -2.01", "Ge 1.15 -3.22 2.02", "Ge 3.42 -0.01 2.02", "Ge 3.42 0.00 -2.02", "Ge 0.02 -0.01 -4.11", "Ge 0.02 -0.01 4.11", "Ge -2.37 -3.39 0.00", "Ge 2.41 3.36 0.00"]}}, "notes_on_the_results": {"doubts": ["In r²SCAN the clean cell would itself take up charge at that Fermi level, so the neutral line isn't the true reference there.", "Our DFT code warned of gap_may_close in HSE06 and the dielectric-dependent r²SCAN hybrid."]}, "run_times": ["r²SCAN relaxation of the host alone in the dipole's cell, with a search for lower electronic states, in our DFT code (576 atoms): 391 s on 32 vCPUs (AMD EPYC).", "a search of a defect's sites and shapes, with the learned potential PET-MAD, 2 runs (576 atoms): 177 to 225 s each on 16 vCPUs (AMD EPYC, Intel Xeon).", "r²SCAN relaxation of the defect in the dipole's cell, with a search for lower electronic states, in our DFT code, 14 runs (576 atoms): 37 to 98 s each on one H100.", "relaxations with a learned potential, and not DFT, 11 runs (576 atoms): 3 to 11 s each on one shared H100.", "HSE06 single point of the defect in the dipole's cell, with a search for lower electronic states, in our DFT code, 3 runs (576 atoms): 58 to 60 s each on one H100.", "HSE06 single point of the host alone in the dipole's cell, with a search for lower electronic states, in our DFT code (576 atoms): 47 s on one H200.", "r²SCAN relaxation of carriers that the clean core traps, in the dipole's cell, with a search for lower electronic states, in our DFT code, 2 runs (576 atoms): 489 to 642 s each on 32 vCPUs (AMD EPYC).", "dielectric-dependent r²SCAN hybrid single point of the defect in the dipole's cell, with a search for lower electronic states, in our DFT code (576 atoms): 71 s on one H100.", "dielectric-dependent r²SCAN hybrid single point of the host alone in the dipole's cell, with a search for lower electronic states, in our DFT code (576 atoms): 63 s on one H100.", "r²SCAN relaxation of the host alone in the perfect supercell, with a search for lower electronic states, in our DFT code (576 atoms): 359 s on 32 vCPUs (AMD EPYC).", "r²SCAN relaxation of the defect in the perfect supercell, with a search for lower electronic states, in our DFT code, 10 runs (576 atoms): 40 to 58 s each on one H100.", "HSE06 single point of the defect in the perfect supercell, with a search for lower electronic states, in our DFT code, 6 runs (576 atoms): 57 to 80 s each on one H100.", "HSE06 single point of the host alone in the perfect supercell, with a search for lower electronic states, in our DFT code (576 atoms): 46 s on one H200.", "dielectric-dependent r²SCAN hybrid single point of the defect in the perfect supercell, with a search for lower electronic states, in our DFT code (576 atoms): 69 s on one H100.", "dielectric-dependent r²SCAN hybrid single point of the host alone in the perfect supercell, with a search for lower electronic states, in our DFT code (576 atoms): 62 s on one H200."]}